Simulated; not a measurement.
{"formula": "MoZnSn4", "space_group": "I4/mcm", "property": "magnetic moments under pressure", "method": {"name": "r²SCAN, from cells of slightly less and more volume with the shape and atoms relaxed, at 0 K", "program": "dft", "known_error": "In our tests of r²SCAN on three strongly magnetic metals, the net moment's fall with pressure was within 12% of the measured one in two of them, but three times too small in YFe₂, and in 29 crystals whose d ln m/d ln V was 1 or more, another meta-GGA found no magnetic order in half, and typically differed by a factor of two in the rest."}, "notes": ["The values leave out spin–orbit coupling.", "The remaining notes are on the crystal's structure and ground state.", "r²SCAN puts grey tin, the reference for Sn, about 0.1 eV per atom too far below white tin, the metal (against the real difference in Mehl et al., arXiv:2010.07168). So a metal's formation energy can be about 0.1 eV too high for each Sn atom, as our fit to measured intermetallics also finds, with a wide scatter. That changes its energy above the hull only where elemental Sn is a competing phase."], "caution": "The crystal's structure or ground state is in some doubt; see the notes after the results.", "structure": {"cell": {"a": 7.035, "c": 10.738}, "sites": [["Mo", "4a", 0, 0, 0.25], ["Zn", "4c", 0, 0, 0], ["Sn", "16l", 0.1552, 0.6552, 0.1423]], "relaxed_in": "r²SCAN", "starting_structure": "a calculated one from the Alexandria database"}, "values": {"log_moment_slope_with_log_volume": 7.1, "hydrostatic_bulk_modulus_GPa": 81.9}, "ground_state": {"method": "r²SCAN", "program": "dft", "energy_above_hull_meV_per_atom": 101, "magnetic_order": "ferromagnetic", "kind_of_order_is_decided_in_this_method": false}, "notes_on_the_results": {"notes": ["With 2% less and more volume (steps of 0.02 in ln V), and the shape and atoms relaxed, in the same magnetic order, the pressure changes by +1.72 and −1.56 GPa, which is a bulk modulus of 81.9 GPa. Each 1% of volume changes a by 0.38% and c by 0.24%.", "The integral of the spin density's size, which is 0.08 μB per atom, changes by −12.68% when squeezed and by +15.71% when stretched, so d ln m/d ln V is 7.10. The net moment changes by −0.042 and +0.051 μB per formula unit.", "The remaining notes are on the crystal's structure and ground state.", "The magnetic order is undecided, since the lowest states are too close to rank with confidence. DFT often gives a metal weak moments that the real one lacks, so this one's may not be real."]}, "run_times": {"this_property": ["r²SCAN relaxation in a fixed cell, 7 runs (12 atoms, 7×7×7 k-mesh, spin-polarised): from 33 s (2 steps) to 67 s (3 steps) on 16 vCPUs, summing to 5.0 min."]}}